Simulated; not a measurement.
{"formula": "Ca2UMoO6", "space_group": "R3", "property": "orbital make-up of the electronic states", "method": {"name": "r²SCAN+U (U = 1 eV on uranium and 2.7 eV on Mo), with Löwdin's projections of the states", "program": "dft", "known_error": "We haven't tested it with a U on an f shell, and without a U another choice of orbitals often changes a share by 10 to 60% of itself, and typically moves a centre by 0.1 eV, or by 0.3 for an early metal's d and 0.7 for a metal's p."}, "notes": ["The DFT code projects the states on free atoms' orbitals, made orthogonal by Löwdin's method, and our own script averages over energy, so counts and shares are approximate.", "A shell's centre is the mean energy of the middle 80% of its filled states, over all its element's atoms, and its marks are the means around their 10% and 90% points. Its count includes its share of the bonds, so a formally empty shell has one too.", "What a shell has below the lowest energy that is counted, as in the 2s bands of N, O and F, is left out, so its count can be short.", "Energies are from the valence-band top, and states are counted down to −12 eV. A shell may have gaps between its marks, so its centre is a mean and needn't be a level. Weight in a distant band can pull a mark far out, and the centre too.", "The U lowers the filled states of the shell that it acts on and raises the empty ones, so these figures depend on its size.", "In reality the 5f states of U are much changed by spin–orbit coupling and by correlation, which are left out, so their figures are only a rough guide.", "The shares of the highest filled and the lowest empty state are means over any states that are degenerate with them. Those within 0.3 eV can differ, since a flatter band nearby can outweigh that state.", "The rest of the states lies in shells that aren't named, such as most elements' outer s, or in no orbital, as between the atoms. Most metals' empty p shells aren't projected on, so their neighbours' counts and shares take in part of that weight.", "The empty d shell of Ca is projected on for the shares, and not for the counts.", "The d shells of Ca and U are wide enough to take in part of the neighbours' states, so their weight in the filled states can be too high.", "The remaining notes are on the crystal's structure and ground state.", "The ground state's moments on uranium are the spins alone, without the orbital moments that spin–orbit coupling brings. The real moments on uranium, and their order, may be quite different, or they may vanish.", "The gap in r²SCAN+U may be too narrow, but a U on Mo or W can also open a gap in a crystal that is really a metal.", "r²SCAN+U can choose the wrong magnetic order, or give one to a crystal that really has none."], "caution": "The crystal's structure or ground state is in some doubt; see the notes after the results.", "values": {"filled_shells": {"U 6d": {"electrons_per_atom": 1.7, "centre_eV": -4.5, "lower_mark_eV": -5.5, "upper_mark_eV": -2.8}, "U 5f": {"electrons_per_atom": 2.6, "centre_eV": -1.89, "lower_mark_eV": -4.1, "upper_mark_eV": -0.3}, "Mo 4d": {"electrons_per_atom": 4.1, "centre_eV": -2.76, "lower_mark_eV": -5.4, "upper_mark_eV": -0.2}, "O 2p": {"electrons_per_atom": 4.9, "centre_eV": -3.47, "lower_mark_eV": -5.1, "upper_mark_eV": -2.1}}, "shares_within_0.3_eV_of_the_valence_band_top_percent": {"Mo 4d": 50, "O 2p": 32, "U 5f": 13, "Ca 3d": 2, "U 6d": 1, "the rest": 2}, "shares_within_0.3_eV_of_the_conduction_band_bottom_percent": {"U 5f": 81, "O 2p": 7, "Mo 4d": 6, "Ca 3d": 2, "the rest": 3}, "shares_of_the_highest_filled_state_percent": {"Mo 4d": 52, "O 2p": 41, "U 5f": 3, "Ca 3d": 1, "U 6d": 1, "the rest": 1}, "shares_of_the_lowest_empty_state_percent": {"U 5f": 79, "Mo 4d": 11, "O 2p": 4, "Ca 3d": 2, "the rest": 5}, "other_spins_edge_below_the_valence_band_top_eV": 1.85, "other_spins_edge_above_the_conduction_band_bottom_eV": 0.21, "top_and_bottom_have_opposite_spins": false}, "structure": {"cell": {"a": 5.739, "c": 14.499}, "sites": [["Ca", "3a", 0, 0, 0], ["Ca", "3a", 0, 0, 0.4994], ["U", "3a", 0, 0, 0.7214], ["Mo", "3a", 0, 0, 0.2201], ["O", "9b", 0.07, 0.3528, 0.7955], ["O", "9b", 0.0675, 0.7178, 0.2949]], "relaxed_in": "r²SCAN+U (U = 1 eV on uranium and 2.7 eV on Mo)", "starting_structure": "a calculated one from the Alexandria database"}, "ground_state": {"method": "r²SCAN+U", "program": "dft", "energy_above_hull_meV_per_atom": 23, "magnetic_order": "ferromagnetic"}, "notes_on_the_results": {"notes": ["The remaining notes are on the crystal's structure and ground state.", "The crystal lies 23 meV per atom above another structure of this formula, one from our own calculations in space group P2_1/c.", "The electrons with a U may settle in several states, and this is the lowest that a search found in this cell."]}, "run_times": {"this_property": ["r²SCAN+U single point with density of states, 2 runs (10 atoms, 6×6×6 k-mesh, 12×12×12 k-mesh for the density of states, spin-polarised): 84 to 88 s each on 16 vCPUs (Intel Xeon).", "Of these, the runs added for the analysis of the shells (methods run: r²SCAN+U) used 22 vCPU-minutes.", "Of these, the runs added for the analysis of the band edges (methods run: r²SCAN+U) used 23 vCPU-minutes.", "A calculation may also rest on runs that weren't added for it."]}}